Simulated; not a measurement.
{"series": "Ions by the loss of iBu from AlMeₙ(iBu), in the gas", "what_changes": "the number of Me ligands, n", "about": "These values are gathered from the members' own records, and the series may have further members that aren't given here. A pair of members is compared in the methods that have both. The methods disagree on it if two put it in opposite orders, each by more than any stated margin, and it's otherwise too close to tell if one is within that margin. Signs are counted likewise. A percentage is null where the mean size is within the margin. Agreement between methods doesn't show that they're right.", "quantities": [{"quantity": "the threshold at 0 K of dissociative attachment, with the electron on what is lost, in eV", "methods_and_checks": ["A threshold is the least energy that an electron has to bring for the parts at rest, with no barrier or resonance calculated, and a negative one means that the step gives out energy. Single points in PySCF, in a triple-zeta basis with diffuse functions (quadruple zeta for CCSD(T)), on ωB97X-D3(BJ) structures, with a shared spin–orbit shift and, unless the value is vertical, zero-point energy. A member may never have been made. Each ion has the lowest form that any start reached. Other isomers weren't searched for, and may lie lower. Thresholds of attachment aren't checked against measurements."], "members": [{"member": "e⁻ + Al(iBu) → Al + iBu⁻", "ωB97M-V": 2.8, "PBE0-D3(BJ)": 2.76, "r²SCAN-D4": 2.63, "B2GP-PLYP-D3(BJ)": 2.77, "CCSD(T)": 2.71}, {"member": "e⁻ + AlMe(iBu) → AlMe + iBu⁻", "ωB97M-V": 1.52, "PBE0-D3(BJ)": 1.87, "r²SCAN-D4": 1.9, "B2GP-PLYP-D3(BJ)": 1.72, "CCSD(T)": 1.56}, {"member": "e⁻ + AlMe2(iBu) → AlMe2 + iBu⁻", "ωB97M-V": 3.4, "PBE0-D3(BJ)": 3.26, "r²SCAN-D4": 3.15, "B2GP-PLYP-D3(BJ)": 3.31, "CCSD(T)": 3.29}], "agreement": {"margin": 0.05, "all methods": {"on_each_member's_sign": {"agree": 3, "disagree": 0}, "on_each_pair's_order": {"agree": 3, "disagree": 0}}, "PBE0-D3(BJ) against ωB97M-V": {"on_each_member's_sign": {"agree": 3, "disagree": 0}, "on_each_pair's_order": {"agree": 3, "disagree": 0}, "mean_difference": 0.0567, "mean_absolute_difference_as_percent_of_the_mean_size": 6.9, "mean_absolute_difference_in_changes_between_members_as_percent_of_their_mean_size": 26.1}, "r²SCAN-D4 against ωB97M-V": {"on_each_member's_sign": {"agree": 3, "disagree": 0}, "on_each_pair's_order": {"agree": 3, "disagree": 0}, "mean_difference": -0.0133, "mean_absolute_difference_as_percent_of_the_mean_size": 10.4, "mean_absolute_difference_in_changes_between_members_as_percent_of_their_mean_size": 33.5}, "B2GP-PLYP-D3(BJ) against ωB97M-V": {"on_each_member's_sign": {"agree": 3, "disagree": 0}, "on_each_pair's_order": {"agree": 3, "disagree": 0}, "mean_difference": 0.0267, "mean_absolute_difference_as_percent_of_the_mean_size": 4.1, "mean_absolute_difference_in_changes_between_members_as_percent_of_their_mean_size": 15.4}, "CCSD(T) against ωB97M-V": {"on_each_member's_sign": {"agree": 3, "disagree": 0}, "on_each_pair's_order": {"agree": 3, "disagree": 0}, "mean_difference": -0.0533, "mean_absolute_difference_as_percent_of_the_mean_size": 3.1, "mean_absolute_difference_in_changes_between_members_as_percent_of_their_mean_size": 8.0}}}, {"quantity": "the threshold at 0 K of dissociative ionisation, in eV", "methods_and_checks": ["A threshold is the least energy that an electron has to bring for the parts at rest, with no barrier or resonance calculated, and a negative one means that the step gives out energy. Single points in PySCF, in a triple-zeta basis with diffuse functions (quadruple zeta for CCSD(T)), on ωB97X-D3(BJ) structures, with a shared spin–orbit shift and, unless the value is vertical, zero-point energy. A member may never have been made. Each ion has the lowest form that any start reached. Other isomers weren't searched for, and may lie lower. The check that follows covers only the members that are marked as within it. On 16 measured thresholds of dissociative ionisation (of halomethanes, three hydrides and three carbonyls), ωB97M-V is off by a mean of 0.25 eV (2.1%), which passes the limit of 3% that was set beforehand, as do its trends."], "members": [{"member": "e⁻ + Al(iBu) → Al⁺ + iBu + 2 e⁻", "ωB97M-V": 8.52, "PBE0-D3(BJ)": 8.78, "r²SCAN-D4": 8.7, "B2GP-PLYP-D3(BJ)": 8.64, "CCSD(T)": 8.78}, {"member": "e⁻ + AlMe(iBu) → AlMe⁺ + iBu + 2 e⁻", "ωB97M-V": 9.32, "PBE0-D3(BJ)": 9.45, "r²SCAN-D4": 9.37, "B2GP-PLYP-D3(BJ)": 9.38, "CCSD(T)": 9.52}, {"member": "e⁻ + AlMe2(iBu) → AlMe2⁺ + iBu + 2 e⁻", "ωB97M-V": 9.46, "PBE0-D3(BJ)": 9.39, "r²SCAN-D4": 9.32, "B2GP-PLYP-D3(BJ)": 9.4, "CCSD(T)": 9.56}], "agreement": {"margin": 0.05, "all methods": {"on_each_member's_sign": {"agree": 3, "disagree": 0}, "on_each_pair's_order": {"agree": 2, "disagree": 1}}, "PBE0-D3(BJ) against ωB97M-V": {"on_each_member's_sign": {"agree": 3, "disagree": 0}, "on_each_pair's_order": {"agree": 2, "disagree": 1}, "mean_difference": 0.107, "mean_absolute_difference_as_percent_of_the_mean_size": 1.7, "mean_absolute_difference_in_changes_between_members_as_percent_of_their_mean_size": 35.1}, "r²SCAN-D4 against ωB97M-V": {"on_each_member's_sign": {"agree": 3, "disagree": 0}, "on_each_pair's_order": {"agree": 2, "disagree": 0, "too_close_to_tell": 1}, "mean_difference": 0.03, "mean_absolute_difference_as_percent_of_the_mean_size": 1.4, "mean_absolute_difference_in_changes_between_members_as_percent_of_their_mean_size": 34.0}, "B2GP-PLYP-D3(BJ) against ωB97M-V": {"on_each_member's_sign": {"agree": 3, "disagree": 0}, "on_each_pair's_order": {"agree": 2, "disagree": 0, "too_close_to_tell": 1}, "mean_difference": 0.04, "mean_absolute_difference_as_percent_of_the_mean_size": 0.9, "mean_absolute_difference_in_changes_between_members_as_percent_of_their_mean_size": 19.1}, "CCSD(T) against ωB97M-V": {"on_each_member's_sign": {"agree": 3, "disagree": 0}, "on_each_pair's_order": {"agree": 2, "disagree": 0, "too_close_to_tell": 1}, "mean_difference": 0.187, "mean_absolute_difference_as_percent_of_the_mean_size": 2.1, "mean_absolute_difference_in_changes_between_members_as_percent_of_their_mean_size": 17.0}}}, {"quantity": "the threshold at 0 K of dissociative attachment, with the electron on what remains, in eV", "methods_and_checks": ["A threshold is the least energy that an electron has to bring for the parts at rest, with no barrier or resonance calculated, and a negative one means that the step gives out energy. Single points in PySCF, in a triple-zeta basis with diffuse functions (quadruple zeta for CCSD(T)), on ωB97X-D3(BJ) structures, with a shared spin–orbit shift and, unless the value is vertical, zero-point energy. A member may never have been made. Each ion has the lowest form that any start reached. Other isomers weren't searched for, and may lie lower. Thresholds of attachment aren't checked against measurements."], "members": [{"member": "e⁻ + Al(iBu) → Al⁻ + iBu", "ωB97M-V": 2.55, "PBE0-D3(BJ)": 2.19, "r²SCAN-D4": 1.95, "B2GP-PLYP-D3(BJ)": 2.45, "CCSD(T)": 2.38}, {"member": "e⁻ + AlMe2(iBu) → AlMe2⁻ + iBu", "ωB97M-V": 2.54, "PBE0-D3(BJ)": 2.42, "r²SCAN-D4": 2.34, "B2GP-PLYP-D3(BJ)": 2.5, "CCSD(T)": 2.41}], "agreement": {"margin": 0.05, "all methods": {"on_each_member's_sign": {"agree": 2, "disagree": 0}, "on_each_pair's_order": {"agree": 0, "disagree": 0, "too_close_to_tell": 1}}, "PBE0-D3(BJ) against ωB97M-V": {"on_each_member's_sign": {"agree": 2, "disagree": 0}, "on_each_pair's_order": {"agree": 0, "disagree": 0, "too_close_to_tell": 1}, "mean_difference": -0.24, "mean_absolute_difference_as_percent_of_the_mean_size": 9.4, "mean_absolute_difference_in_changes_between_members_as_percent_of_their_mean_size": null}, "r²SCAN-D4 against ωB97M-V": {"on_each_member's_sign": {"agree": 2, "disagree": 0}, "on_each_pair's_order": {"agree": 0, "disagree": 0, "too_close_to_tell": 1}, "mean_difference": -0.4, "mean_absolute_difference_as_percent_of_the_mean_size": 15.7, "mean_absolute_difference_in_changes_between_members_as_percent_of_their_mean_size": null}, "B2GP-PLYP-D3(BJ) against ωB97M-V": {"on_each_member's_sign": {"agree": 2, "disagree": 0}, "on_each_pair's_order": {"agree": 0, "disagree": 0, "too_close_to_tell": 1}, "mean_difference": -0.07, "mean_absolute_difference_as_percent_of_the_mean_size": 2.8, "mean_absolute_difference_in_changes_between_members_as_percent_of_their_mean_size": null}, "CCSD(T) against ωB97M-V": {"on_each_member's_sign": {"agree": 2, "disagree": 0}, "on_each_pair's_order": {"agree": 0, "disagree": 0, "too_close_to_tell": 1}, "mean_difference": -0.15, "mean_absolute_difference_as_percent_of_the_mean_size": 5.9, "mean_absolute_difference_in_changes_between_members_as_percent_of_their_mean_size": null}}}]}